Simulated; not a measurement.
{"formula": "C27H34N6RuSi3", "space_group": "R3", "property": "band gap", "method": {"name": "HSE06, without phonons or spin–orbit coupling, but for the values that name the coupling", "program": "dft", "known_error": ""}, "notes": ["If this gap lies between the filled and the empty d levels of Ru, excitations within that shell can absorb light far below it.", "Coordinates of k are in the reciprocal axes of the conventional cell."], "structure": {"cell": {"a": 15.088, "c": 10.957}, "sites": [["N", "9b", 0.0412, 0.8131, 0], ["N", "9b", 0.0434, 0.1336, 0.1296], ["H", "3a", 0, 0, 0.8639], ["H", "9b", 0.0299, 0.6776, 0.925], ["H", "9b", 0.0926, 0.904, 0.7402], ["H", "9b", 0.1035, 0.421, 0.0395], ["H", "9b", 0.1108, 0.6694, 0.3856], ["H", "9b", 0.1083, 0.4147, 0.5343], ["H", "9b", 0.1259, 0.0981, 0.6812], ["H", "9b", 0.1424, 0.39, 0.3126], ["H", "9b", 0.1381, 0.3857, 0.679], ["H", "9b", 0.1516, 0.6878, 0.1108], ["H", "9b", 0.1457, 0.0745, 0.2546], ["H", "9b", 0.1601, 0.3325, 0.546], ["Ru", "3a", 0, 0, 0.0067], ["Si", "9b", 0.1512, 0.1146, 0.9067], ["C", "9b", 0.0052, 0.6047, 0.6636], ["C", "9b", 0.0105, 0.8499, 0.747], ["C", "9b", 0.0134, 0.4635, 0.9279], ["C", "9b", 0.0176, 0.5207, 0.826], ["C", "9b", 0.0287, 0.2306, 0.295], ["C", "9b", 0.0919, 0.8718, 0.0982], ["C", "9b", 0.1244, 0.7405, 0.0921], ["C", "9b", 0.1456, 0.0053, 0.2285], ["C", "9b", 0.1636, 0.4013, 0.584]], "relaxed_in": "r²SCAN+rVV10", "starting_structure": "a measured one from the Crystallography Open Database"}, "values": {"band_gap_eV": 3.76, "gap_type": "direct", "valence_top_at": "zone-boundary point k = (0.5, 0, 0.5)", "conduction_bottom_at": "zone-boundary point k = (0.5, 0, 0.5)", "least_direct_gap_eV": 3.76, "band_gap_with_spin_orbit_eV": 3.7}, "ground_state": {"method": "r²SCAN+rVV10", "program": "dft", "energy_above_hull_meV_per_atom": 205, "band_gap_eV": 2.8, "magnetic_order": "none"}, "notes_on_the_results": {"notes": ["The valence bands are as high at a point near k = (0.13, −0.07, 0.5), to within 0.01 eV.", "The conduction bands are as low at the zone-boundary point k = (0.5, 0.5, 0), to within 0.01 eV.", "The gap with spin–orbit coupling is HSE06's, less the 0.06 eV that the coupling takes from the gap in r²SCAN on this structure."]}, "run_times": {"this_property": ["HSE06 single point with band energies (71 atoms, 3×3×3 k-mesh, bands at 5 k-points): 2.0 min on 32 vCPUs (Intel Xeon).", "r²SCAN single point, 2 runs (71 atoms): 12 s (3×3×3 k-mesh) and 22 s (4×4×4 k-mesh) on 16 vCPUs (Intel Xeon).", "r²SCAN single point with band energies, 2 runs (71 atoms, 3×3×3 k-mesh): 35 s (bands at 58 k-points) and 37 s (bands at 40 k-points) on 16 vCPUs.", "r²SCAN+SOC single point with band energies (71 atoms, 3×3×3 k-mesh, with a search for the band edges over many further k-points): 63 s on 16 vCPUs (AMD EPYC).", "Together these used 1.8 vCPU-hours.", "Of these, the runs added for a study of the band edges with spin–orbit coupling (methods run: r²SCAN, r²SCAN+SOC) used 45 vCPU-minutes.", "A calculation may also rest on runs that weren't added for it."]}}